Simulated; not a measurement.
{"formula": "La9MgIn2", "space_group": "P4/mmm", "property": "plasma frequency and Fermi velocity", "method": {"name": "r²SCAN", "program": "The DFT code and BoltzTraP2 26.3.1", "known_error": "In our tests on 28 metals, its plasma frequencies missed the measured ones by 13% in the median and were mostly too high, most of all in the magnets Fe and FeSn, at 1.7 and 2.6 times the measured."}, "notes": ["BoltzTraP2 interpolated the bands from 2288 irreducible k-points. The sums over the Fermi surface are at 300 K, without spin–orbit coupling. The plasma frequency is Drude's, unscreened. All electrons are taken to have one mean free path λ, which isn't calculated. Correlations that make electrons heavier are left out.", "These are the figures of the magnetic order that is given, and can change much with that order."], "caution": "The crystal's structure or ground state is in some doubt; see the notes after the results.", "structure": {"cell": {"a": 5.115, "c": 15.195}, "sites": [["La", "1a", 0, 0, 0], ["La", "2e", 0, 0.5, 0.5], ["La", "2g", 0, 0, 0.3291], ["La", "4i", 0, 0.5, 0.1697], ["Mg", "1c", 0.5, 0.5, 0], ["In", "2h", 0.5, 0.5, 0.3351]], "relaxed_in": "r²SCAN", "starting_structure": "a calculated one from the Alexandria database"}, "values": {"plasma_frequency_eV": 2.95, "rms_fermi_velocity_1e5_m_per_s": 3.28, "resistivity_times_mean_free_path_1e-16_ohm_m2": 20.3, "lowest_plasma_frequency_eV": 2.75, "highest_plasma_frequency_eV": 3.05, "resistivity_times_mean_free_path_along_best_axis_1e-16_ohm_m2": 19.0, "resistivity_times_mean_free_path_along_worst_axis_1e-16_ohm_m2": 23.7, "spin_polarisation_of_current_percent": 2}, "ground_state": {"method": "r²SCAN", "program": "dft", "energy_above_hull_meV_per_atom": 19, "magnetic_order": "ferrimagnetic", "kind_of_order_is_decided_in_this_method": false}, "notes_on_the_results": {"notes": ["The plasma frequency is 3.05 eV in the ab plane and 2.75 along c, with a root mean square of 2.95.", "The resistivity times λ is 19.0 × 10⁻¹⁶ Ω m² in the ab plane and 23.7 along c, with a harmonic mean of 20.3.", "The mean plasma frequency is 2.11 eV for the majority spin and 2.07 eV for the minority spin, which add in squares. In these sums the two spins have 0.57 and 0.46 states per eV and atom, with root-mean-square velocities of 3.15 and 3.44 × 10⁵ m/s. With one relaxation time, the current's spin polarisation is 2%, in favour of the majority spin.", "The remaining notes are on the crystal's structure and ground state.", "The magnetic order is undecided, since the lowest states are too close to rank with confidence. DFT often gives a metal weak moments that the real one lacks, so this one's may not be real."]}, "run_times": {"this_property": ["r²SCAN single point with band energies, 14 runs (12 atoms, 256 k-points, spin-polarised): from 48 s (bands at 30 k-points) to 2.2 min (bands at 762 k-points) on 16 vCPUs (AMD EPYC), summing to 21 min.", "BoltzTraP2, band interpolation and Boltzmann transport, 6 runs (12 atoms): from 4 s (23 bands, 60 irreducible k-points) to 49 s (24 bands, 2,288 irreducible k-points) on 4 vCPUs (AMD EPYC), summing to 83 s.", "Together these used 5.7 vCPU-hours."]}}